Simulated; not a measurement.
{"formula": "UTe4Br5", "space_group": "P-1", "property": "band gap", "method": {"name": "HSE06, without phonons or spin–orbit coupling", "program": "dft", "known_error": "We have no test on such magnets, and in our tests on four magnetic dioxides of actinides HSE06 missed the measured gap by 0.3 eV on average."}, "notes": ["Spin–orbit coupling, which is left out, splits a partly filled f shell, and may change this gap markedly.", "Coordinates of k are in the reciprocal axes of the conventional cell.", "The remaining notes are on the crystal's structure and ground state.", "A partly filled 5f shell has several states in r²SCAN, and a calculation can end in one that is up to 0.1 eV per atom above the lowest, with another gap and another ranking of the magnetic orders.", "The ground state's moments on uranium are the spins alone, without the orbital moments that spin–orbit coupling brings. The real moments on uranium, and their order, may be quite different, or they may vanish.", "r²SCAN puts the filled 5f levels of uranium too high and the empty ones too low, so the real gap may be much wider than r²SCAN's, as it was by 1.5 to 2 eV in our tests of three dioxides.", "r²SCAN+rVV10 can choose the wrong magnetic order, or give one to a crystal that really has none."], "caution": "The crystal's structure or ground state is in some doubt; see the notes after the results.", "values": {"band_gap_eV": 1.92, "gap_type": "direct", "valence_top_at": "zone-boundary point k = (0.5, 0.5, 0.5)", "conduction_bottom_at": "zone-boundary point k = (0.5, 0.5, 0.5)", "least_direct_gap_eV": 1.92, "band_gap_with_spin_orbit_eV": null}, "structure": {"cell": {"a": 9.045, "b": 12.022, "c": 13.679, "alpha": 81.3, "beta": 75.89, "gamma": 78.96}, "sites": [["U", "2i", 0.0787, 0.283, 0.2608], ["U", "2i", 0.3748, 0.8057, 0.8042], ["Te", "2i", 0.0037, 0.7907, 0.1358], ["Te", "2i", 0.0023, 0.8511, 0.3132], ["Te", "2i", 0.2308, 0.3549, 0.7993], ["Te", "2i", 0.2283, 0.6746, 0.3857], ["Te", "2i", 0.3421, 0.3222, 0.5903], ["Te", "2i", 0.3815, 0.6057, 0.1967], ["Te", "2i", 0.4099, 0.8349, 0.3922], ["Te", "2i", 0.4626, 0.217, 0.8801], ["Br", "2i", -0.0052, 0.4875, 0.3602], ["Br", "2i", 0.0333, 0.8588, 0.8503], ["Br", "2i", 0.0394, 0.1332, 0.4322], ["Br", "2i", 0.1275, 0.4205, 0.0852], ["Br", "2i", 0.2633, 0.6693, 0.6846], ["Br", "2i", 0.291, 0.937, 0.9702], ["Br", "2i", 0.3408, 0.1144, 0.182], ["Br", "2i", 0.3595, 0.9739, 0.6453], ["Br", "2i", 0.3563, 0.3222, 0.3249], ["Br", "2i", 0.3764, 0.617, 0.9381]], "relaxed_in": "r²SCAN+rVV10", "starting_structure": "a measured one from the Crystallography Open Database"}, "ground_state": {"method": "r²SCAN+rVV10", "program": "dft", "energy_above_hull_meV_per_atom": 0, "band_gap_eV": 0.94, "band_gap_with_spin_orbit_eV": 0.83, "magnetic_order": "antiferromagnetic", "kind_of_order_is_decided_in_this_method": false}, "notes_on_the_results": {"notes": ["The valence bands are as high at the zone-boundary point k = (0.5, 0.5, 0), to within 0.01 eV.", "HSE06 with spin–orbit coupling isn't set up here for magnets. The change that the coupling makes in r²SCAN+rVV10 would leave a gap of 1.81 eV, but what it does to this partly filled shell there needn't hold in HSE06.", "The remaining notes are on the crystal's structure and ground state.", "The magnetic order is undecided, since the lowest states are too close to rank with confidence.", "The gap depends on the order: in r²SCAN+rVV10 and on the same k-points, another state, with a net moment of 2.0 μB per formula unit, has a gap that is 0.05 eV narrower.", "The ground state's band edges weren't searched for again with spin–orbit coupling, so its gap with that may be too wide."]}, "run_times": {"this_property": ["HSE06 single point with band energies, 2 runs (40 atoms, 4 k-points, bands at 6 k-points, spin-polarised): 2.5 to 4.5 h each on 32 vCPUs (Intel Xeon).", "PBEsol+U single point, 2 runs (40 atoms, 4 k-points, spin-polarised): 38 s to 13 min each on 16 vCPUs (AMD EPYC).", "PBEsol+U search for the lowest filling of the orbitals (40 atoms, 4 k-points, spin-polarised, light settings): 17 min on 16 vCPUs (Intel Xeon).", "Together these used 231 vCPU-hours."]}}